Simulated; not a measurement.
{"formula": "CdInSbSe", "space_group": "R3m", "property": "Seebeck coefficient against doping and temperature", "of": {"carriers": "electrons"}, "method": {"name": "Boltzmann equation at a constant relaxation time, on r²SCAN's bands with spin–orbit coupling and without rVV10", "program": "The DFT code and BoltzTraP2 26.3.1", "known_error": "In our tests on six undoped semimetals at 300 K, it had the wrong sign in four, and missed the measured coefficients by 9 to 177 μV/K. In later tests with the DFT code on ScAs and WSi₂, whose bands overlap by over 1 eV, it had the right signs, and missed their small coefficients by up to 7 μV/K. In our tests on 18 doped crystals with gaps under 1 eV in r²SCAN, it missed 76 measured coefficients by 24 μV/K in the median, and nine in ten by under 100."}, "notes": ["BoltzTraP2 interpolated the bands from 162 k-points that symmetry leaves distinct, and misses further points near the edges by about 6 meV.", "The undoped values hang on the gap, and the coefficient above all on the assumption that electrons and holes have the same relaxation time.", "Each mass is that of one parabolic band with as many electrons and the same conductivity or Seebeck coefficient. Those are of the electrons alone, and count the undoped crystal's own among them.", "The values without an axis are for grains of all orientations side by side.", "While one sign of carrier conducts, the coefficient depends on how the relaxation time changes with energy, and not on its length. The second set of values has scattering in proportion to the density of states, which in doped crystals missed measurements by more, nearly always falling short, and sometimes had the wrong sign.", "Doping only moves the Fermi level in the static crystal's bands, which is crude at 10²¹ per cm³. Phonon drag and polarons are left out, and whether the crystal can be so doped or so heated isn't calculated.", "The remaining notes are on the crystal's structure and ground state.", "With spin–orbit coupling a gap in r²SCAN+rVV10 is usually too narrow, so it needn't be nearer the real one than the gap without."], "caution": "Some of these results are doubtful; see the notes after them.", "values": {"net_doping_per_cm3": [1e+18, 1e+19, 1e+20, 1e+21], "seebeck_coefficient_microvolt_per_K": {"300 K": [-78, -60, null, null], "600 K": [-36, -100, null, null], "900 K": [-34, -87, -69, null]}, "seebeck_coefficient_with_scattering_by_density_of_states_microvolt_per_K": {"300 K": [-69, -14, null, null], "600 K": [-68, -38, null, null], "900 K": [-66, -53, -10, null]}, "seebeck_coefficient_by_axis_microvolt_per_K": {"a": {"300 K": [-56, -55, null, null], "600 K": [7, -86, null, null], "900 K": [15, -56, -71, null]}, "c": {"300 K": [-153, -71, null, null], "600 K": [-166, -127, null, null], "900 K": [-170, -152, -66, null]}}, "conductivity_over_relaxation_time_1e18_per_ohm_m_s": {"300 K": [0.49, 2.2, null, null], "600 K": [1.2, 2.2, null, null], "900 K": [2.3, 2.8, 12, null]}, "conductivity_over_relaxation_time_by_axis_1e18_per_ohm_m_s": {"a": {"300 K": [0.58, 2.2, null, null], "600 K": [1.4, 2.2, null, null], "900 K": [2.5, 2.8, 11, null]}, "c": {"300 K": [0.33, 2.2, null, null], "600 K": [0.89, 2.2, null, null], "900 K": [1.8, 2.7, 13, null]}}, "undoped_seebeck_coefficient_microvolt_per_K": {"300 K": -3, "600 K": -15, "900 K": -25}, "undoped_seebeck_coefficient_with_scattering_by_density_of_states_microvolt_per_K": {"300 K": -83, "600 K": -71, "900 K": -67}, "undoped_seebeck_coefficient_by_axis_microvolt_per_K": {"a": {"300 K": 25, "600 K": 29, "900 K": 24}, "c": {"300 K": -139, "600 K": -167, "900 K": -171}}, "undoped_conductivity_over_relaxation_time_1e18_per_ohm_m_s": {"300 K": 0.4, "600 K": 1.2, "900 K": 2.2}, "undoped_conductivity_over_relaxation_time_by_axis_1e18_per_ohm_m_s": {"a": {"300 K": 0.49, "600 K": 1.4, "900 K": 2.5}, "c": {"300 K": 0.2, "600 K": 0.8, "900 K": 1.7}}, "undoped_carriers_of_each_sign_per_cm3": {"300 K": 7.4e+17, "600 K": 3.3e+18, "900 K": 8.2e+18}, "fermi_level_above_the_conduction_band_bottom_eV": {"300 K": [0.05, 0.18, null, null], "600 K": [0.07, 0.16, null, null], "900 K": [0.1, 0.16, 0.5, null]}, "conductivity_mass_in_electron_masses": {"300 K": [0.085, 0.13, null, null], "600 K": [0.12, 0.14, null, null], "900 K": [0.15, 0.16, 0.24, null]}, "seebeck_mass_in_electron_masses": {"300 K": [0.069, 0.095, null, null], "600 K": [0.089, 0.1, null, null], "900 K": [0.11, 0.12, 0.17, null]}, "highest_power_factor_over_relaxation_time_1e10_W_per_m_K2_s": {"300 K": 0.8, "600 K": 2.8, "900 K": 5.6}, "doping_at_that_power_factor_per_cm3": {"300 K": 8e+18, "600 K": 3e+19, "900 K": 7e+19}, "seebeck_coefficient_at_that_power_factor_microvolt_per_K": {"300 K": -66, "600 K": -74, "900 K": -78}, "with_a_coefficient_of_at_least_100_microvolt_per_K": {"highest_power_factor_over_relaxation_time_1e10_W_per_m_K2_s": {"900 K": 5.0}, "doping_at_that_power_factor_per_cm3": {"900 K": 3e+19}, "seebeck_coefficient_at_that_power_factor_microvolt_per_K": {"900 K": -100}}, "gap_of_these_bands_eV": 0.01}, "structure": {"cell": {"a": 4.493, "c": 21.742}, "sites": [["Cd", "3a", 0, 0, 0], ["In", "3a", 0, 0, 0.506], ["Sb", "3a", 0, 0, 0.1282], ["Se", "3a", 0, 0, 0.6278]], "relaxed_in": "r²SCAN+rVV10", "starting_structure": "a guess, made by putting other elements into a structure that a learned potential had relaxed, and scaling its cell"}, "ground_state": {"method": "r²SCAN+rVV10", "program": "dft", "energy_above_hull_meV_per_atom": 35, "magnetic_order": "none"}, "notes_on_the_results": {"notes": ["The undoped crystal's own electrons and holes change the coefficient by 10 μV/K or more up to 10¹⁸ per cm³ at 300 K, up to 10¹⁹ at 600 K and up to 10¹⁹ at 900 K, and the second set's often at heavier doping and lower temperature too. Those values hang on the gap, and on giving electrons and holes the same relaxation time. r²SCAN usually makes a gap too narrow. HSE06 gives these bands a gap of 0.18 eV.", "The bands have next to no gap or overlap, against a gap of 0.15 eV without spin–orbit coupling. A narrow gap or an overlap can change much with the method, and these results with it.", "Within 0.3 eV of their bottom, the conduction bands have minima at Γ (one valley).", "A null Seebeck coefficient at one doping is where the Fermi level would lie over 0.5 eV beyond the gap, which wasn't calculated.", "The highest power factor is sought among the dopings of 10¹⁷ to 10²¹ per cm³ that give the coefficient the carriers' own sign, and leave the Fermi level within 0.5 eV of the gap. At 300, 600 and 900 K its coefficient is under 100 μV/K in size, so the carriers' own conduction of heat would leave a poor thermoelectric.", "The remaining notes are on the crystal's structure and ground state.", "In r²SCAN+rVV10, a gap as narrow as this crystal's is often half the real one, or less."]}, "run_times": {"this_property": ["r²SCAN single point, 2 runs (4 atoms): 6 s (108 k-points) and 10 s (338 k-points) on 4 vCPUs (AMD EPYC).", "r²SCAN single point with band energies, 3 runs (4 atoms, 196 k-points): from 7 s (bands at 3 k-points) to 12 s (bands at 98 k-points) on 4 vCPUs (AMD EPYC), summing to 27 s.", "r²SCAN+SOC single point with band energies, 2 runs (4 atoms, 196 k-points): 24 s (bands at 32 k-points) and 26 s (bands at 42 k-points) on 4 vCPUs (AMD EPYC).", "r²SCAN+SOC single point with band energies, 2 runs (4 atoms, 196 k-points): 10 s (bands at 54 k-points) and 11 s (bands at 58 k-points) on 16 vCPUs (AMD EPYC).", "BoltzTraP2, band interpolation and Boltzmann transport (4 atoms, 8 bands, 162 irreducible k-points): 13 s on 4 vCPUs (AMD EPYC).", "BoltzTraP2, band interpolation and search for valleys (4 atoms, 8 bands, 162 irreducible k-points): 16 s on 4 vCPUs (AMD EPYC).", "Together these used 14 vCPU-minutes."]}}